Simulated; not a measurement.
{"material": "Ce(111) on C(111) (diamond structure)", "family": "metal films on ceramics with which they would react", "design": {"metal": "Ce(111)", "substrate": "diamond(111)"}, "interface": "Ce(111) on C(111) (diamond structure)", "metal_structure": "fcc", "model": "A clean film on a clean face, at 0 K. It is strained to a common cell with at least six of its atoms to a layer, and never to a smaller one or a multiple of that, even where the two lattices match, so it usually meets the face at many different sites. The work of adhesion is the work to part them, or twice the metal's surface energy if that is less. The contact angle follows from it by the Young–Dupré equation.", "method": "r²SCAN+rVV10 with PAW at 450 eV, in the DFT code. The learned potential PET-MAD searched for the face's reconstruction and the film's placing, and DFT relaxed the lowest that it found, with the ceramic's lower half held and the film's outer layers rigid. There is no dipole correction. The ceramic's surface energy is for a slab 32 Å thick, with four times the layers of the one under the film and all its atoms free, by r²SCAN+rVV10, with its own PAW datasets and a smooth cutoff centred on 450 eV, with a dipole correction and 0.05 eV of smearing. A slab half as thick gives the same within 1%. Each material's crystal, the ceramic's surface energy, the metal's and an insulator's band edges were calculated once beforehand, and aren't among this design's timed runs. The crystals and edges are from the DFT code, and a surface energy whose method isn't given above is from the DFT code.", "check_against_measurements": {"summary": "This method failed its check. On 45 pairs that would react, changes in the work of adhesion were 1.3 J/m² from those of liquid drops, mostly read at second hand, where 0.45 was allowed and predicting none gives 0.94. Under half of the large changes had the right sign. The drops' works were divided by 0.78, for temperature. A real drop lies on the products of its reaction, while this film lies on the unreacted crystal. The angle was not scored, and the height and any barrier are unchecked.", "properties": {}}, "caution": "Some of these results are doubtful; see the notes after them.", "work_of_adhesion_J_per_m2": 2.38, "work_to_part_J_per_m2": 2.38, "work_to_part_before_sides_relax_J_per_m2": 2.99, "work_to_part_by_PET_MAD_J_per_m2": 2.02, "given_back_as_sides_relax_J_per_m2": {"film": 0.09, "ceramic": 0.52}, "contact_angle_degrees": 49, "metal_surface_energy_J_per_m2": 1.44, "ceramic_surface_energy_mean_of_both_faces_J_per_m2": 4.15, "first_layer_above_highest_ceramic_atom_angstrom": 2.16, "first_layer_to_nearest_ceramic_atom": {"Ce–C": {"least_angstrom": 2.34, "mean_angstrom": 2.54, "film_atoms": 7, "film_atoms_near_the_least": 7, "near_means_within_angstrom": 0.35}}, "in_the_top_angstrom_of_a_cell_of_the_bare_face": "4 C", "area_angstrom2": 65.8, "film_principal_strains": [0.0082, 0.0082], "angle_as_laid_between_film_shortest_in_plane_bond_and_face_shortest_repeat_degrees": 10.9, "k_mesh": [4, 4, 1], "electron_barrier_with_HSE06_edges_eV": 3.82, "ceramic_HSE06_gap_on_its_mesh_eV": 5.34, "barrier_range_over_the_middle_atoms_eV": 0.27, "barrier_definition": "The bulk's HSE06 conduction edge, lined up on the electrostatic potential at the slab's middle atoms, less the slab's r²SCAN+rVV10 Fermi level. The range is the span of those atoms' line-ups. That span is between single sites of a thin, relaxed slab, and isn't the mean's error. In 173 test designs the innermost atoms alone moved the mean by at most about 0.25 eV.", "bulk_HSE06_and_r2SCAN_edges_seconds_on_16_CPUs": 7, "structure_relaxed_by_PET_MAD": {"cell_angstrom": [[7.548, 4.358, 0.0], [-0.0, 8.715, 0.0], [0.0, 0.0, 28.41]], "elements": ["C", "C", "C", "C", "C", "C", "C", "C", "C", "C", "C", "C", "C", "C", "C", "C", "C", "C", "C", "C", "C", "C", "C", "C", "C", "C", "C", "C", "C", "C", "C", "C", "C", "C", "C", "C", "C", "C", "C", "C", "C", "C", "C", "C", "C", "C", "C", "C", "C", "C", "C", "C", "C", "C", "C", "C", "C", "C", "C", "C", "C", "C", "C", "C", "C", "C", "C", "C", "C", "C", "C", "C", "C", "C", "C", "C", "C", "C", "C", "C", "C", "C", "C", "C", "C", "C", "C", "C", "C", "C", "C", "C", "C", "C", "C", "C", "Ce", "Ce", "Ce", "Ce", "Ce", "Ce", "Ce", "Ce", "Ce", "Ce", "Ce", "Ce", "Ce", "Ce", "Ce", "Ce", "Ce", "Ce", "Ce", "Ce", "Ce", "Ce", "Ce", "Ce", "Ce", "Ce", "Ce", "Ce"], "positions_angstrom": [[3.088, 9.838, 5.502], [4.346, 3.302, 5.502], [5.604, 5.48, 5.502], [6.862, 7.659, 5.502], [0.572, 5.48, 5.502], [1.83, 7.659, 5.502], [5.7, 9.783, 6.195], [6.958, 11.962, 6.195], [0.668, 1.068, 6.195], [1.926, 3.247, 6.195], [3.184, 5.425, 6.195], [4.442, 7.604, 6.195], [1.863, 9.094, 5.5], [3.121, 2.557, 5.5], [4.379, 4.736, 5.5], [5.637, 6.915, 5.5], [6.895, 9.094, 5.5], [0.605, 6.915, 5.5], [4.274, 9.154, 6.2], [5.532, 11.333, 6.2], [6.79, 4.796, 6.2], [0.5, 2.618, 6.2], [1.758, 4.796, 6.2], [3.016, 6.975, 6.2], [1.195, 0.762, 7.734], [2.453, 2.941, 7.734], [3.711, 5.12, 7.734], [4.969, 7.299, 7.734], [6.227, 9.478, 7.734], [7.485, 11.657, 7.734], [3.811, 9.421, 7.754], [5.069, 11.6, 7.754], [6.327, 5.063, 7.754], [0.037, 2.884, 7.754], [1.295, 5.063, 7.754], [2.553, 7.242, 7.754], [0.0, 0.0, 8.259], [1.258, 2.179, 8.259], [2.516, 4.358, 8.259], [3.774, 6.537, 8.259], [5.032, 8.715, 8.259], [6.29, 10.894, 8.259], [2.516, 8.715, 8.259], [3.774, 2.179, 8.259], [5.032, 4.358, 8.259], [6.29, 6.537, 8.259], [-0.0, 4.358, 8.259], [1.258, 6.537, 8.259], [-0.004, 0.002, 9.908], [1.252, 2.183, 9.912], [2.514, 4.358, 9.917], [3.773, 6.536, 9.915], [5.03, 8.718, 9.914], [6.288, 10.896, 9.916], [2.508, 8.721, 9.742], [3.767, 2.182, 9.744], [5.026, 4.36, 9.737], [6.28, 6.543, 9.733], [-0.01, 4.366, 9.741], [1.251, 6.54, 9.744], [2.563, 10.141, 10.327], [3.828, 3.6, 10.315], [5.086, 5.777, 10.308], [6.337, 7.963, 10.317], [0.047, 5.786, 10.326], [1.308, 7.96, 10.315], [4.986, 10.193, 10.35], [6.243, 3.658, 10.345], [7.494, 5.844, 10.329], [1.205, 3.663, 10.34], [2.47, 5.837, 10.353], [3.727, 8.018, 10.342], [1.908, 1.811, 12.788], [3.188, 3.958, 12.692], [4.47, 6.122, 12.68], [5.707, 8.297, 12.748], [6.983, 10.498, 12.79], [0.682, 8.357, 12.708], [4.514, 10.472, 11.842], [5.766, 3.937, 11.835], [7.024, 6.115, 11.809], [0.73, 3.936, 11.832], [1.985, 6.114, 11.85], [3.249, 8.283, 11.831], [0.592, 1.12, 12.669], [1.857, 3.294, 12.691], [3.148, 5.44, 12.77], [4.385, 7.599, 12.71], [5.634, 9.816, 12.776], [6.9, 12.026, 12.76], [3.072, 9.85, 11.84], [4.32, 3.316, 11.825], [5.583, 5.489, 11.809], [6.837, 7.668, 11.826], [0.542, 5.496, 11.836], [1.808, 7.679, 11.823], [7.945, 13.934, 15.031], [5.693, 11.561, 15.012], [11.241, 13.654, 14.548], [8.925, 11.13, 14.629], [7.016, 17.413, 14.93], [12.009, 19.451, 15.08], [10.145, 16.568, 15.091], [9.995, 15.257, 17.514], [7.863, 12.784, 17.565], [5.301, 10.368, 17.468], [10.813, 12.035, 17.44], [8.632, 18.381, 17.251], [6.68, 15.927, 17.374], [12.061, 17.895, 17.55], [11.6, 15.754, 20.243], [9.444, 13.263, 20.243], [7.287, 10.773, 20.243], [5.13, 8.283, 20.243], [10.522, 18.866, 20.243], [8.365, 16.376, 20.243], [6.209, 13.886, 20.243], [8.006, 14.508, 22.91], [5.849, 12.018, 22.91], [11.241, 13.886, 22.91], [9.084, 11.396, 22.91], [6.928, 17.621, 22.91], [12.319, 19.489, 22.91], [10.162, 16.999, 22.91]]}, "structure_relaxed_by_DFT": {"cell_angstrom": [[7.548, 4.358, 0.0], [-0.0, 8.715, 0.0], [0.0, 0.0, 28.41]], "elements": ["C", "C", "C", "C", "C", "C", "C", "C", "C", "C", "C", "C", "C", "C", "C", "C", "C", "C", "C", "C", "C", "C", "C", "C", "C", "C", "C", "C", "C", "C", "C", "C", "C", "C", "C", "C", "C", "C", "C", "C", "C", "C", "C", "C", "C", "C", "C", "C", "C", "C", "C", "C", "C", "C", "C", "C", "C", "C", "C", "C", "C", "C", "C", "C", "C", "C", "C", "C", "C", "C", "C", "C", "C", "C", "C", "C", "C", "C", "C", "C", "C", "C", "C", "C", "C", "C", "C", "C", "C", "C", "C", "C", "C", "C", "C", "C", "Ce", "Ce", "Ce", "Ce", "Ce", "Ce", "Ce", "Ce", "Ce", "Ce", "Ce", "Ce", "Ce", "Ce", "Ce", "Ce", "Ce", "Ce", "Ce", "Ce", "Ce", "Ce", "Ce", "Ce", "Ce", "Ce", "Ce", "Ce"], "positions_angstrom": [[3.088, 9.838, 5.502], [4.346, 3.302, 5.502], [5.604, 5.48, 5.502], [6.862, 7.659, 5.502], [0.572, 5.48, 5.502], [1.83, 7.659, 5.502], [5.7, 9.783, 6.195], [6.958, 11.962, 6.195], [0.668, 1.068, 6.195], [1.926, 3.247, 6.195], [3.184, 5.425, 6.195], [4.442, 7.604, 6.195], [1.863, 9.094, 5.5], [3.121, 2.557, 5.5], [4.379, 4.736, 5.5], [5.637, 6.915, 5.5], [6.895, 9.094, 5.5], [0.605, 6.915, 5.5], [4.274, 9.154, 6.2], [5.532, 11.333, 6.2], [6.79, 4.796, 6.2], [0.5, 2.618, 6.2], [1.758, 4.796, 6.2], [3.016, 6.975, 6.2], [1.195, 0.762, 7.734], [2.453, 2.941, 7.734], [3.711, 5.12, 7.734], [4.969, 7.299, 7.734], [6.227, 9.478, 7.734], [7.485, 11.657, 7.734], [3.811, 9.421, 7.754], [5.069, 11.6, 7.754], [6.327, 5.063, 7.754], [0.037, 2.884, 7.754], [1.295, 5.063, 7.754], [2.553, 7.242, 7.754], [0.0, 0.0, 8.259], [1.258, 2.179, 8.259], [2.516, 4.358, 8.259], [3.774, 6.537, 8.259], [5.032, 8.715, 8.259], [6.29, 10.894, 8.259], [2.516, 8.715, 8.259], [3.774, 2.179, 8.259], [5.032, 4.358, 8.259], [6.29, 6.537, 8.259], [0.0, 4.358, 8.259], [1.258, 6.537, 8.259], [-0.002, 0.001, 9.905], [1.255, 2.182, 9.907], [2.515, 4.357, 9.912], [3.774, 6.536, 9.908], [5.031, 8.717, 9.908], [6.29, 10.894, 9.91], [2.509, 8.722, 9.74], [3.768, 2.181, 9.743], [5.027, 4.358, 9.735], [6.282, 6.543, 9.731], [-0.01, 4.364, 9.74], [1.251, 6.539, 9.741], [2.565, 10.141, 10.323], [3.831, 3.599, 10.315], [5.089, 5.776, 10.304], [6.339, 7.962, 10.315], [0.049, 5.783, 10.321], [1.31, 7.956, 10.311], [4.987, 10.193, 10.349], [6.244, 3.656, 10.341], [7.496, 5.843, 10.331], [1.205, 3.662, 10.342], [2.47, 5.835, 10.348], [3.727, 8.019, 10.34], [1.928, 1.808, 12.745], [3.186, 3.964, 12.669], [4.442, 6.133, 12.629], [5.682, 8.309, 12.71], [6.974, 10.506, 12.756], [0.692, 8.354, 12.68], [4.518, 10.468, 11.85], [5.779, 3.932, 11.837], [7.03, 6.113, 11.82], [0.738, 3.931, 11.842], [1.996, 6.105, 11.851], [3.253, 8.284, 11.833], [0.624, 1.11, 12.642], [1.886, 3.282, 12.674], [3.146, 5.437, 12.725], [4.377, 7.601, 12.686], [5.648, 9.803, 12.754], [6.928, 12.004, 12.717], [3.071, 9.853, 11.849], [4.332, 3.311, 11.834], [5.59, 5.485, 11.812], [6.839, 7.665, 11.834], [0.551, 5.49, 11.844], [1.814, 7.673, 11.823], [7.901, 14.051, 14.96], [5.722, 11.646, 15.008], [11.262, 13.582, 14.682], [8.987, 11.178, 14.708], [6.965, 17.427, 14.982], [12.226, 19.202, 14.963], [10.138, 16.621, 15.107], [9.782, 15.545, 17.584], [7.581, 13.031, 17.576], [5.405, 10.539, 17.552], [10.845, 12.399, 17.497], [8.69, 18.629, 17.48], [6.57, 16.167, 17.465], [11.948, 18.043, 17.583], [11.543, 15.96, 20.193], [9.386, 13.47, 20.193], [7.23, 10.98, 20.193], [5.073, 8.489, 20.193], [10.464, 19.072, 20.193], [8.308, 16.582, 20.193], [6.152, 14.092, 20.193], [7.949, 14.715, 22.861], [5.792, 12.224, 22.861], [11.183, 14.092, 22.861], [9.027, 11.602, 22.861], [6.87, 17.827, 22.861], [12.262, 19.695, 22.861], [10.105, 17.205, 22.861]]}, "notes_on_the_results": {"warnings": ["The film lies on a thinner slab than the surface energy is for, and wasn't tried on a thicker one.", "By PET-MAD's energies of known phases, these two would react, by 0.42 eV an atom. This is their contact before any new phase has grown."]}, "run_times": ["search of a film's placings with PET-MAD (124 atoms): 66 s on 16 vCPUs (AMD EPYC).", "r²SCAN+rVV10 relaxation of a slab, 5 runs (28 to 124 atoms): 518 to 5,156 s each on 16 vCPUs (AMD EPYC).", "r²SCAN+rVV10 relaxation of a slab, 2 runs (96 atoms): 212 to 226 s each on 16 vCPUs (Intel Xeon).", "r²SCAN+rVV10 levels of a slab (124 atoms): 533 s on 16 vCPUs (AMD EPYC)."]}